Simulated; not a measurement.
{"material": "P6₃/mmc Lu(10-10) on Pnma SrRuO₃(010)", "family": "joints between two conductors", "design": {"substrate": "SrRuO3", "film": "Lu", "fit": 1}, "method": "Our DFT code. r²SCAN+rVV10 with PAW at 480 eV and a dipole correction, on two stoichiometric slabs that meet at one interface, in vacuum. Each slab is about 12 Å thick. The learned potential PET-MAD, with D3, thins the strained film, relaxes each slab's far face, and searches the placings of a few stored endings. It moves a magnetic metal, and some other magnets, only as a whole, and those thin as a usual metal does. For up to three pairs of endings, DFT then relaxes up to 6 Å on each side of the interface, with the rest of the film rigid, and the same atoms of each slab alone. The values are those of the pair with the highest work of separation less the cost of its two cuts, which is the potential's less what the bare slabs gain in DFT. The crystals were relaxed once beforehand in VASP's r²SCAN+rVV10, and PET-MAD ranked their faces.", "check_against_measurements": {"summary": "The works were compared with published values for 30 pairs. The 6 pairs of solid elements, whose values rest on estimated surface energies, were 0.27 J/m² off (root mean square), but the 24 of a metal on a carbide, nitride or boride, mostly measured as liquid drops and then raised by 28% (the median by which the solid metals' calculated surface energies exceed their liquids' measured surface tensions), were 1.3 J/m² too high on average, and their differences hardly beat predicting none (1.15 against 1.26 J/m²). The work functions of 41 faces, nearly all of elements, were 0.31 eV off, and 0.11 eV too low on average. Works between other compounds, and the distance, are unchecked. About a fifth of the library was added after this comparison: most of its magnets, ordered alloys and semimetals, every crystal of over 24 atoms, and those with Pr, Nd or a noble gas.", "properties": {"work of separation": {"bar": "missed, with an error in a change of 1.18 J/m², against a bar of 0.45 and 1.44 for predicting no change", "least_change_taken_as_resolved": "1.45 J/m²"}, "contact potential": {"bar": "missed, with an error in a change of 0.41 eV, against a bar of 0.30 and 0.82 for predicting no change", "least_change_taken_as_resolved": "0.45 eV"}}}, "known_limit": "Where our DFT code holds a lanthanide's 4f shell in the core, it uses pslibrary's PAW files with an added f projector. That projector was set by agreement with VASP, so a repeat in VASP isn't wholly independent.", "no_result": "The electrons did not reach self-consistency.", "run_times": ["structure search with the learned potential PET-MAD and D3 (130 atoms): 268 s on 16 vCPUs (AMD EPYC).", "a step, with no result: 32,695 s on 16 vCPUs (Intel Xeon).", "r²SCAN+rVV10 relaxation of a slab in our DFT code (40 atoms): 272 s on 16 vCPUs (Intel Xeon).", "r²SCAN+rVV10 relaxation of a slab in our DFT code (90 atoms): 187 s on 16 vCPUs (AMD EPYC).", "r²SCAN+rVV10 single point of a slab in our DFT code (90 atoms): 100 s on 16 vCPUs (AMD EPYC).", "r²SCAN+rVV10 single point of a slab in our DFT code (40 atoms): 76 s on 16 vCPUs (AMD EPYC)."]}